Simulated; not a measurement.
{"series": "Ions by the loss of PMe3 from Cu(PMe3)X, in the gas", "what_changes": "the ligand X", "about": "These values are gathered from the members' own records, and the series may have further members that aren't given here. A pair of members is compared in the methods that have both. The methods disagree on it if two put it in opposite orders, each by more than any stated margin, and it's otherwise too close to tell if one is within that margin. Signs are counted likewise. A percentage is null where the mean size is within the margin. Agreement between methods doesn't show that they're right.", "quantities": [{"quantity": "the threshold at 0 K of dissociative ionisation, in eV", "methods_and_checks": ["A threshold is the least energy that an electron has to bring for the parts at rest, with no barrier or resonance calculated, and a negative one means that the step gives out energy. Single points in PySCF, in a triple-zeta basis with diffuse functions (quadruple zeta for CCSD(T)), on ωB97X-D3(BJ) structures, with a shared spin–orbit shift and, unless the value is vertical, zero-point energy. A member may never have been made. Each ion has the lowest form that any start reached. Other isomers weren't searched for, and may lie lower. The check that follows covers only the members that are marked as within it. On 16 measured thresholds of dissociative ionisation (of halomethanes, three hydrides and three carbonyls), ωB97M-V is off by a mean of 0.25 eV (2.1%), which passes the limit of 3% that was set beforehand, as do its trends."], "members": [{"member": "e⁻ + CuCp(PMe3) → CuCp⁺ + PMe3 + 2 e⁻ (X = Cp)", "ωB97M-V": 9.64, "PBE0-D3(BJ)": 9.74, "r²SCAN-D4": 9.99, "B2GP-PLYP-D3(BJ)": 10.03}, {"member": "e⁻ + CuCl(PMe3) → CuCl⁺ + PMe3 + 2 e⁻ (X = Cl)", "note": "ωB97M-V is 0.36 eV from CCSD(T) for this value, so the main value is unsure.", "ωB97M-V": 12.23, "PBE0-D3(BJ)": 12.29, "r²SCAN-D4": 12.44, "B2GP-PLYP-D3(BJ)": 12.57, "CCSD(T)": 12.59}, {"member": "e⁻ + Cu(acac)(PMe3) → Cu(acac)⁺ + PMe3 + 2 e⁻ (X = acac, acetylacetonato)", "note": "The double hybrid lies 0.89 eV outside the other functionals' range for this value. Either side may be wrong, as where one determinant describes a species badly.", "ωB97M-V": 9.47, "PBE0-D3(BJ)": 9.35, "r²SCAN-D4": 9.36, "B2GP-PLYP-D3(BJ)": 10.36}], "agreement": {"margin": 0.05, "all methods": {"on_each_member's_sign": {"agree": 3, "disagree": 0}, "on_each_pair's_order": {"agree": 2, "disagree": 1}}, "PBE0-D3(BJ) against ωB97M-V": {"on_each_member's_sign": {"agree": 3, "disagree": 0}, "on_each_pair's_order": {"agree": 3, "disagree": 0}, "mean_difference": 0.0133, "mean_absolute_difference_as_percent_of_the_mean_size": 0.9, "mean_absolute_difference_in_changes_between_members_as_percent_of_their_mean_size": 8.0}, "r²SCAN-D4 against ωB97M-V": {"on_each_member's_sign": {"agree": 3, "disagree": 0}, "on_each_pair's_order": {"agree": 3, "disagree": 0}, "mean_difference": 0.15, "mean_absolute_difference_as_percent_of_the_mean_size": 2.1, "mean_absolute_difference_in_changes_between_members_as_percent_of_their_mean_size": 16.7}, "B2GP-PLYP-D3(BJ) against ωB97M-V": {"on_each_member's_sign": {"agree": 3, "disagree": 0}, "on_each_pair's_order": {"agree": 2, "disagree": 1}, "mean_difference": 0.54, "mean_absolute_difference_as_percent_of_the_mean_size": 5.2, "mean_absolute_difference_in_changes_between_members_as_percent_of_their_mean_size": 19.9}}}, {"quantity": "the threshold at 0 K of dissociative attachment, with the electron on what remains, in eV", "methods_and_checks": ["A threshold is the least energy that an electron has to bring for the parts at rest, with no barrier or resonance calculated, and a negative one means that the step gives out energy. Single points in PySCF, in a triple-zeta basis with diffuse functions (quadruple zeta for CCSD(T)), on ωB97X-D3(BJ) structures, with a shared spin–orbit shift and, unless the value is vertical, zero-point energy. A member may never have been made. Each ion has the lowest form that any start reached. Other isomers weren't searched for, and may lie lower. Thresholds of attachment aren't checked against measurements."], "members": [{"member": "e⁻ + CuCp(PMe3) → CuCp⁻ + PMe3 (X = Cp)", "note": "CuCp⁻ keeps 1 imaginary mode, of up to 67i cm⁻¹, which pushing the atoms that way didn't remove.", "ωB97M-V": 1.41, "PBE0-D3(BJ)": 1.43, "r²SCAN-D4": 1.58, "B2GP-PLYP-D3(BJ)": 1.64}, {"member": "e⁻ + CuCl(PMe3) → CuCl⁻ + PMe3 (X = Cl)", "ωB97M-V": 0.91, "PBE0-D3(BJ)": 0.95, "r²SCAN-D4": 1.05, "B2GP-PLYP-D3(BJ)": 1.13, "CCSD(T)": 1.13}, {"member": "e⁻ + Cu(acac)(PMe3) → Cu(acac)⁻ + PMe3 (X = acac, acetylacetonato)", "ωB97M-V": 1.44, "PBE0-D3(BJ)": 1.46, "r²SCAN-D4": 1.59, "B2GP-PLYP-D3(BJ)": 1.68}], "agreement": {"margin": 0.05, "all methods": {"on_each_member's_sign": {"agree": 3, "disagree": 0}, "on_each_pair's_order": {"agree": 2, "disagree": 0, "too_close_to_tell": 1}}, "PBE0-D3(BJ) against ωB97M-V": {"on_each_member's_sign": {"agree": 3, "disagree": 0}, "on_each_pair's_order": {"agree": 2, "disagree": 0, "too_close_to_tell": 1}, "mean_difference": 0.0267, "mean_absolute_difference_as_percent_of_the_mean_size": 2.1, "mean_absolute_difference_in_changes_between_members_as_percent_of_their_mean_size": 3.8}, "r²SCAN-D4 against ωB97M-V": {"on_each_member's_sign": {"agree": 3, "disagree": 0}, "on_each_pair's_order": {"agree": 2, "disagree": 0, "too_close_to_tell": 1}, "mean_difference": 0.153, "mean_absolute_difference_as_percent_of_the_mean_size": 12.2, "mean_absolute_difference_in_changes_between_members_as_percent_of_their_mean_size": 5.7}, "B2GP-PLYP-D3(BJ) against ωB97M-V": {"on_each_member's_sign": {"agree": 3, "disagree": 0}, "on_each_pair's_order": {"agree": 2, "disagree": 0, "too_close_to_tell": 1}, "mean_difference": 0.23, "mean_absolute_difference_as_percent_of_the_mean_size": 18.4, "mean_absolute_difference_in_changes_between_members_as_percent_of_their_mean_size": 3.8}}}]}